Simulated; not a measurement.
{"formula": "PTeSe3", "space_group": "P2_1/c", "property": "one free layer's structure and bands, and the energy to peel it off the crystal", "method": {"name": "r²SCAN+rVV10, with HSE06 for the gap that is marked so", "program": "dft", "known_error": "In our tests its exfoliation energies lay within the wide scatter of measurements for three crystals and 35% under the one measurement for a fourth, the gaps of 11 monolayers were on average a fifth narrower than tunnelling spectra give on a substrate (which itself narrows them), and the ionisation energies of three dichalcogenides were within 0.15 eV of the usual values on a substrate, so that with the narrow gaps their affinities came out 0.4 to 0.6 eV too large, while wide-gap BN's ionisation energy was 1.5 eV too small. Those tests were all without HSE06."}, "notes": ["X lies along the layer's a, and Y along its b.", "The layer's other figures leave out spin–orbit coupling.", "The shortest contact between the crystal's layers is Se–Se.", "The layer was relaxed with about 14 Å of vacuum between its images, keeping its symmetry, and wasn't tested for distortions or unstable vibrations. Its cell is converged to about 0.3% by its stress, with any steps made between relaxations in fixed cells.", "The space group and the ground state are the bulk crystal's, as are the sizes of the errors in the later notes, though their warnings about the method hold for the layer too.", "The remaining notes are on the crystal's structure and ground state.", "Without spin–orbit coupling, a narrow gap in r²SCAN+rVV10 of a compound of Sb, Te, Hg or Tl can be too wide as well as too narrow."], "caution": "Some of these results are doubtful; see the notes after them.", "values": {"exfoliation_energy_meV_per_Å2": 17.4, "exfoliation_energy_meV_per_atom": 93, "layer_band_gap_eV": 1.34, "layer_gap_is_direct": null, "layer_least_direct_gap_eV": 1.38, "layer_least_direct_gap_at": "Γ", "layer_band_gap_hse06_eV": 1.94, "layer_band_gap_with_spin_orbit_eV": 1.34, "layer_ionisation_energy_eV": 5.29, "layer_electron_affinity_eV": 3.95, "layer_magnetic_order": "none", "layer_thickness_between_outermost_nuclei_Å": 4.61, "layer_strain_when_freed_percent": {"least": -3.6, "greatest": 4.0}, "layer_spacing_in_the_crystal_Å": 5.49, "shortest_contact_between_layers_Å": 3.4}, "structure": {"free_layer": {"layer_group_in_its_standard_setting": "p2_1/b11", "cell": {"a": 9.937, "b": 10.769, "gamma": 90.0}, "columns": ["element", "x", "y", "height_Å"], "atoms": [["P", 0.0707, 0.5772, -0.24], ["P", 0.5707, 0.9228, -0.24], ["P", 0.4293, 0.0772, 0.24], ["P", 0.9293, 0.4228, 0.24], ["Te", 0.402, 0.6539, -0.993], ["Te", 0.902, 0.8461, -0.993], ["Te", 0.098, 0.1539, 0.993], ["Te", 0.598, 0.3461, 0.993], ["Se", 0.0538, 0.6203, -2.307], ["Se", 0.5538, 0.8797, -2.307], ["Se", 0.4913, 0.2377, -1.043], ["Se", 0.9913, 0.2623, -1.043], ["Se", 0.2321, 0.001, -0.507], ["Se", 0.7321, 0.499, -0.507], ["Se", 0.2679, 0.501, 0.507], ["Se", 0.7679, 0.999, 0.507], ["Se", 0.0087, 0.7377, 1.043], ["Se", 0.5087, 0.7623, 1.043], ["Se", 0.4462, 0.1203, 2.307], ["Se", 0.9462, 0.3797, 2.307]], "relaxed_in": "r²SCAN+rVV10"}, "bulk_crystal": {"cell": {"a": 6.456, "b": 10.351, "c": 10.313, "beta": 121.79}, "sites": [["P", "4e", 0.0492, 0.081, 0.4502], ["Te", "4e", 0.2083, 0.1362, 0.1725], ["Se", "4e", 0.0915, 0.5013, 0.2862], ["Se", "4e", 0.1682, 0.7507, 0.0547], ["Se", "4e", 0.429, 0.1235, 0.5968]], "relaxed_in": "r²SCAN+rVV10", "starting_structure": "a calculated one from the Alexandria database"}}, "ground_state": {"method": "r²SCAN+rVV10", "program": "dft", "energy_above_hull_meV_per_atom": 65, "magnetic_order": "none"}, "notes_on_the_results": {"notes": ["The layer's gap comes out indirect, with its valence top at a point 0.6 of the way from Γ to X and its conduction bottom at Γ, but by under 0.1 eV, too little for the method to settle.", "In HSE06, by the DFT code, at the same positions and without spin–orbit coupling, the layer's gap is 1.94 eV, direct or nearly so. The crystal's gap in HSE06 is 1.44 eV.", "In the DFT code's r²SCAN+rVV10, the layer's gap is 1.34 eV with spin–orbit coupling and 1.34 eV without."]}, "run_times": {"this_property": ["r²SCAN+rVV10 single point, 13 runs (20 atoms): from 9 s to 33 s (both of those: 63 k-points) on 16 vCPUs, summing to 3.2 min.", "r²SCAN+rVV10 single point (20 atoms, 4 k-points, cell with vacuum): 69 s on 4 vCPUs (Intel Xeon).", "r²SCAN+rVV10 relaxation in a fixed cell, 5 runs (20 atoms, 9 k-points, cell with vacuum): from 16 s (5 steps) to 34 s (8 steps) on 16 vCPUs (AMD EPYC), summing to 2.1 min.", "r²SCAN+rVV10 single point with band energies, 6 runs (20 atoms, cell with vacuum): from 29 s (9 k-points, bands at 20 k-points) to 2.0 min (8 k-points, bands at 50 k-points) on 16 vCPUs, summing to 6.0 min.", "HSE06 single point with band energies, 2 runs (20 atoms): 36 s (24 k-points, bands at 2 k-points) and 1.7 min (4 k-points, bands at 4 k-points, cell with vacuum) on 32 vCPUs.", "r²SCAN+rVV10+SOC single point with band energies (20 atoms, 4 k-points, bands at 13 k-points, cell with vacuum): 45 s on 16 vCPUs (AMD EPYC).", "Together these used 4.5 vCPU-hours."]}}